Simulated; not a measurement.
{"material": "amorphous Al₀.₇Zr₀.₃O₁.₂N₀.₃ on Ge", "family": "amorphous insulators on silicon, germanium and other cubic channels", "design": {"channel": "Ge", "host": "Al", "guest": "Zr", "share": 0.3, "nitrogen": 0.2}, "what": "one periodic stack of amorphous Al₀.₇Zr₀.₃O₁.₂N₀.₃ and Ge(001), with two interfaces", "formula": "Al40Zr17Ge88N20O80", "method": "A stack is periodic, with two abrupt interfaces on Ge(001), and has no native oxide, interlayer, hydrogen or fixed charge. The insulator has just enough extra anions to take the electrons of the faces' cut bonds. The insulator was melted and quenched between the faces by the learned potential PET-MAD, with every mass set to 25 u, under restraints that keep the channel whole, its back bonds free of anions, the anions apart and the film unpolarised. Then r²SCAN relaxed it for up to about eight steps at one k-point, with the channel's inner planes held, and lined up the two sides by the potentials at their atoms. The insulator's edges are medians over 6 cells of the glass alone, which PET-MAD quenched and r²SCAN relaxed. They are from PBE0 with 1/ε∞ of exact exchange, in one snapshot of PET-MAD's zero-point and 300 K vibrations. The channel's edges are HSE06's at r²SCAN's lattice, with the valence edge raised as spin–orbit coupling raises r²SCAN's. The code is our DFT code, but for the channel's lattice and spin–orbit shift and the glass's ε∞, which are VASP's.", "check_against_measurements": {"summary": "This method failed its check, against internal photoemission from one group on 12 channels and photoemission from seven groups on silicon. Between channels, a change in the insulator's conduction edge over the channel's valence edge was 0.68 eV off (root mean square), where 0.5 was allowed and predicting no change gives 0.70. A change of insulator was 0.69 eV off for electrons, against 0.64, and 0.87 for holes, against 0.92. Without silica, both were about twice as far off as predicting no change. Against internal photoemission, the conduction edges of insulators other than silica lay 0.5 eV too low on silicon, on average, and 0.5 eV too high on germanium. Barriers for holes were 0.7 eV too high on average, and Al₂O₃'s and HfO₂'s on silicon 0.9 to 2.3 eV too high. Nine of the alloy channels weren't compared, SiGe among them. The channel's gap, which the barrier for electrons subtracts, is unchecked, as are the density, the permittivity and the bonds.", "properties": {}}, "caveats": ["The potential feels no long-range field, and it sets where the ions near the interface end up, and so the interface's dipole. Melting eight pairs again in r²SCAN moved their mean barriers by up to 0.7 eV, and the standard errors leave that out.", "A stack has a gap if r²SCAN gives it over 0.3 eV at its one k-point. The others are averaged in, and the mean is unsound if they are the majority.", "By our own rule, a cell is partly crystallised if its cations' strongest Bragg peak is over half a perfect crystal's. Glassy ones have 0.15 to 0.4 of it, and some lie between.", "The hybrid's gaps of these glasses can miss those of real films by about 2 eV either way. Silica's is 9.9 eV against a measured 8.9 (Afanas'ev and Stesmans, 2000)."], "against_photoemission": "This very pair wasn't compared. In the check's Al₂O₃ on Ge, the insulator's conduction edge over the channel's valence edge is 0.58 eV above one group's measured value, and the barrier for holes is 0.48 eV above what follows from that group's gap of the insulator. Nitrogen moves the valence edge, and this design may miss by another amount.", "this_stack": {"electron_barrier_ev": 2.352, "hole_barrier_ev": 2.21, "r2scan_gap_at_one_k_point_ev": 0.351}, "mean_of_all_stacks": {"electron_barrier_ev": 2.016, "hole_barrier_ev": 2.547, "percent_with_a_gap": 70.0}, "partly_crystallised": false, "strongest_bragg_peak_of_the_cations": 0.276, "mean_atom_of_the_channel_faces": {"bonds_to_insulator_anions": 1.812, "bonds_to_insulator_cations": 0.25, "bonds_along_the_face": 0.125, "share_with_under_four_bonds": 0.125}, "largest_force_left_ev_angstrom": 0.127, "quench_ps": 13.8, "structure_from_learned_potential": {"lattice_angstrom": [[11.361, 0.0, 0.0], [0.0, 11.361, 0.0], [0.0, 0.0, 31.556]], "sites_fractional": [["Ge", 0.9883, 0.0064, 0.4518], ["Ge", 0.2685, 0.271, 0.4453], ["Ge", 0.9878, 0.5057, 0.4536], ["Ge", 0.2497, 0.7972, 0.4576], ["Ge", 0.4717, 0.9744, 0.4437], ["Ge", 0.7775, 0.2883, 0.4486], ["Ge", 0.5046, 0.4881, 0.4542], ["Ge", 0.7968, 0.7864, 0.4599], ["Ge", 0.1232, 0.39, 0.4062], ["Ge", 0.3725, 0.1219, 0.4011], ["Ge", 0.1215, 0.891, 0.404], ["Ge", 0.3743, 0.639, 0.415], ["Ge", 0.6325, 0.3848, 0.4032], ["Ge", 0.8693, 0.1313, 0.4058], ["Ge", 0.6329, 0.866, 0.4092], ["Ge", 0.8796, 0.6422, 0.407], ["Ge", 0.0025, 0.2538, 0.362], ["Ge", 0.2469, 0.0021, 0.3575], ["Ge", 0.0062, 0.7543, 0.3602], ["Ge", 0.2569, 0.5096, 0.363], ["Ge", 0.5043, 0.2533, 0.3605], ["Ge", 0.7479, 0.9992, 0.3619], ["Ge", 0.5021, 0.7466, 0.3634], ["Ge", 0.7574, 0.5114, 0.3605], ["Ge", 0.125, 0.125, 0.315], ["Ge", 0.375, 0.375, 0.315], ["Ge", 0.125, 0.625, 0.315], ["Ge", 0.375, 0.875, 0.315], ["Ge", 0.625, 0.125, 0.315], ["Ge", 0.875, 0.375, 0.315], ["Ge", 0.625, 0.625, 0.315], ["Ge", 0.875, 0.875, 0.315], ["Ge", 0.0, 0.0, 0.27], ["Ge", 0.25, 0.25, 0.27], ["Ge", 0.0, 0.5, 0.27], ["Ge", 0.25, 0.75, 0.27], ["Ge", 0.5, 0.0, 0.27], ["Ge", 0.75, 0.25, 0.27], ["Ge", 0.5, 0.5, 0.27], ["Ge", 0.75, 0.75, 0.27], ["Ge", 0.125, 0.375, 0.225], ["Ge", 0.375, 0.125, 0.225], ["Ge", 0.125, 0.875, 0.225], ["Ge", 0.375, 0.625, 0.225], ["Ge", 0.625, 0.375, 0.225], ["Ge", 0.875, 0.125, 0.225], ["Ge", 0.625, 0.875, 0.225], ["Ge", 0.875, 0.625, 0.225], ["Ge", 0.0, 0.25, 0.18], ["Ge", 0.25, 0.0, 0.18], ["Ge", 0.0, 0.75, 0.18], ["Ge", 0.25, 0.5, 0.18], ["Ge", 0.5, 0.25, 0.18], ["Ge", 0.75, 0.0, 0.18], ["Ge", 0.5, 0.75, 0.18], ["Ge", 0.75, 0.5, 0.18], ["Ge", 0.125, 0.125, 0.135], ["Ge", 0.375, 0.375, 0.135], ["Ge", 0.125, 0.625, 0.135], ["Ge", 0.375, 0.875, 0.135], ["Ge", 0.625, 0.125, 0.135], ["Ge", 0.875, 0.375, 0.135], ["Ge", 0.625, 0.625, 0.135], ["Ge", 0.875, 0.875, 0.135], ["Ge", 0.9981, 0.006, 0.0914], ["Ge", 0.2461, 0.2517, 0.0901], ["Ge", 0.9983, 0.508, 0.0886], ["Ge", 0.2498, 0.7521, 0.0873], ["Ge", 0.5003, 0.9985, 0.0849], ["Ge", 0.749, 0.2487, 0.0891], ["Ge", 0.4964, 0.5049, 0.0908], ["Ge", 0.7477, 0.7493, 0.0887], ["Ge", 0.128, 0.3841, 0.0455], ["Ge", 0.3673, 0.1307, 0.0436], ["Ge", 0.1157, 0.8835, 0.0456], ["Ge", 0.3933, 0.6393, 0.0421], ["Ge", 0.6213, 0.378, 0.0484], ["Ge", 0.8792, 0.127, 0.0437], ["Ge", 0.6297, 0.8634, 0.0364], ["Ge", 0.8732, 0.632, 0.0415], ["Ge", 0.975, 0.2905, 0.0003], ["Ge", 0.2447, 0.0004, 0.999], ["Ge", 0.9574, 0.8034, 0.9993], ["Ge", 0.2709, 0.4983, 0.001], ["Ge", 0.4726, 0.2834, 0.0023], ["Ge", 0.7967, 0.9646, 0.0004], ["Ge", 0.5663, 0.6939, 0.9826], ["Ge", 0.7551, 0.4839, 0.0007], ["Zr", 0.8715, 0.5076, 0.7445], ["O", 0.3535, 0.4665, 0.8787], ["O", 0.3796, 0.38, 0.4588], ["Al", 0.107, 0.0345, 0.605], ["O", 0.5647, 0.1683, 0.6283], ["O", 0.6051, 0.9523, 0.875], ["O", 0.2621, 0.5359, 0.525], ["Al", 0.1227, 0.1713, 0.5247], ["Zr", 0.7786, 0.4893, 0.6361], ["O", 0.1386, 0.242, 0.7855], ["N", 0.0143, 0.5384, 0.5109], ["Zr", 0.4929, 0.3863, 0.6301], ["O", 0.858, 0.3713, 0.8818], ["Zr", 0.9553, 0.2276, 0.6779], ["O", 0.7318, 0.6368, 0.7673], ["Al", 0.3518, 0.8108, 0.9402], ["O", 0.8529, 0.3866, 0.8028], ["Zr", 0.0903, 0.6474, 0.9161], ["Al", 0.1142, 0.4619, 0.6983], ["O", 0.0223, 0.2716, 0.5428], ["Al", 0.3538, 0.2314, 0.8422], ["Al", 0.3235, 0.573, 0.7243], ["O", 0.769, 0.5634, 0.8586], ["Al", 0.2172, 0.1903, 0.6751], ["Al", 0.8571, 0.9879, 0.7217], ["Zr", 0.3666, 0.407, 0.528], ["O", 0.5889, 0.798, 0.7438], ["Zr", 0.3976, 0.5048, 0.8122], ["O", 0.9871, 0.5612, 0.7977], ["O", 0.2127, 0.4676, 0.8192], ["O", 0.3397, 0.1507, 0.6444], ["N", 0.6608, 0.5656, 0.9602], ["O", 0.9655, 0.7909, 0.6451], ["Al", 0.3576, 0.9033, 0.6235], ["O", 0.3113, 0.101, 0.8112], ["O", 0.1687, 0.6593, 0.592], ["Zr", 0.6144, 0.6158, 0.7135], ["N", 0.1311, 0.9779, 0.8539], ["Al", 0.7255, 0.8621, 0.8708], ["O", 0.1866, 0.5612, 0.9594], ["O", 0.5988, 0.4549, 0.8133], ["Al", 0.6277, 0.0798, 0.7738], ["Al", 0.0785, 0.7847, 0.6042], ["O", 0.9832, 0.1338, 0.8251], ["O", 0.5545, 0.7801, 0.5634], ["O", 0.7962, 0.1609, 0.5794], ["O", 0.2287, 0.768, 0.9109], ["Al", 0.6052, 0.1396, 0.5067], ["Al", 0.4847, 0.839, 0.6995], ["O", 0.6984, 0.2648, 0.4999], ["Zr", 0.3803, 0.1477, 0.5793], ["O", 0.5858, 0.3796, 0.8975], ["Al", 0.5979, 0.9219, 0.5706], ["N", 0.9735, 0.9683, 0.5803], ["Zr", 0.41, 0.7752, 0.7822], ["O", 0.2435, 0.2545, 0.5016], ["O", 0.4198, 0.6972, 0.7125], ["O", 0.2034, 0.113, 0.57], ["Al", 0.2026, 0.8385, 0.8608], ["O", 0.6674, 0.016, 0.5324], ["O", 0.011, 0.7803, 0.9484], ["Al", 0.2897, 0.6221, 0.6248], ["Zr", 0.4712, 0.499, 0.9261], ["N", 0.929, 0.1303, 0.7315], ["O", 0.4813, 0.1963, 0.5317], ["O", 0.7394, 0.9802, 0.7597], ["Al", 0.0292, 0.8846, 0.5222], ["N", 0.3917, 0.4078, 0.9753], ["Zr", 0.8579, 0.6202, 0.5525], ["Al", 0.8127, 0.0885, 0.9078], ["Al", 0.8745, 0.9137, 0.6267], ["O", 0.9102, 0.5758, 0.9309], ["O", 0.7159, 0.6174, 0.5931], ["O", 0.6948, 0.4308, 0.7309], ["O", 0.4456, 0.9774, 0.5829], ["O", 0.5863, 0.524, 0.6576], ["O", 0.3644, 0.3268, 0.5866], ["O", 0.0225, 0.5982, 0.7101], ["O", 0.7554, 0.0325, 0.9536], ["N", 0.9702, 0.3688, 0.7221], ["O", 0.3758, 0.9127, 0.7404], ["Al", 0.9245, 0.4847, 0.8448], ["O", 0.1935, 0.9023, 0.6147], ["Al", 0.1934, 0.4041, 0.8695], ["O", 0.9225, 0.5333, 0.6062], ["N", 0.4555, 0.6817, 0.9416], ["O", 0.9702, 0.1113, 0.9091], ["O", 0.5717, 0.0918, 0.4568], ["O", 0.0946, 0.1081, 0.6539], ["O", 0.7448, 0.9124, 0.595], ["Al", 0.1539, 0.1254, 0.8281], ["O", 0.7352, 0.7642, 0.9118], ["O", 0.323, 0.8671, 0.991], ["O", 0.848, 0.0104, 0.6672], ["Al", 0.7701, 0.6201, 0.9151], ["N", 0.9071, 0.3669, 0.4643], ["O", 0.8674, 0.8243, 0.7285], ["O", 0.3749, 0.7528, 0.6274], ["O", 0.8073, 0.4485, 0.5372], ["N", 0.3962, 0.3217, 0.7947], ["O", 0.2409, 0.5627, 0.6733], ["O", 0.1317, 0.3203, 0.6698], ["O", 0.6625, 0.2249, 0.7921], ["Zr", 0.9616, 0.2487, 0.7766], ["O", 0.8389, 0.9692, 0.8702], ["Al", 0.4781, 0.1339, 0.6747], ["O", 0.7687, 0.6961, 0.5036], ["O", 0.2894, 0.1703, 0.7261], ["Zr", 0.7097, 0.3438, 0.8462], ["Al", 0.9451, 0.3854, 0.5223], ["Al", 0.9211, 0.7085, 0.6915], ["Al", 0.8147, 0.0227, 0.5602], ["Al", 0.3887, 0.0584, 0.7612], ["N", 0.2052, 0.2395, 0.8724], ["O", 0.3416, 0.8512, 0.8336], ["Al", 0.7348, 0.8145, 0.7665], ["N", 0.0576, 0.4788, 0.8836], ["O", 0.1844, 0.0858, 0.9585], ["N", 0.5357, 0.4706, 0.5105], ["N", 0.8992, 0.8953, 0.482], ["O", 0.5924, 0.7582, 0.6649], ["Zr", 0.5485, 0.6731, 0.6109], ["O", 0.1181, 0.7074, 0.8483], ["Al", 0.9826, 0.0175, 0.8627], ["O", 0.5101, 0.0083, 0.7974], ["N", 0.1607, 0.7767, 0.5033], ["N", 0.2847, 0.6428, 0.7784], ["O", 0.4874, 0.305, 0.6885], ["Al", 0.6625, 0.3941, 0.5357], ["O", 0.3843, 0.9401, 0.9144], ["N", 0.7982, 0.6021, 0.6883], ["O", 0.5253, 0.1226, 0.7307], ["O", 0.449, 0.9625, 0.6659], ["O", 0.721, 0.7857, 0.822], ["Al", 0.141, 0.6331, 0.5332], ["O", 0.5463, 0.2043, 0.9632], ["O", 0.0506, 0.298, 0.9483], ["Al", 0.5731, 0.2252, 0.9108], ["O", 0.2337, 0.4344, 0.7346], ["Al", 0.1397, 0.6029, 0.807], ["O", 0.5112, 0.657, 0.8184], ["Al", 0.9475, 0.4171, 0.9254], ["Al", 0.1156, 0.1731, 0.9204], ["Zr", 0.4481, 0.9917, 0.8619], ["O", 0.8059, 0.2996, 0.6508], ["Al", 0.2637, 0.3004, 0.7604], ["O", 0.4646, 0.1761, 0.8748], ["Al", 0.7047, 0.2316, 0.6135], ["N", 0.8611, 0.3828, 0.977], ["Zr", 0.5565, 0.3388, 0.7504], ["N", 0.6385, 0.371, 0.5932], ["O", 0.7091, 0.1888, 0.8866], ["Al", 0.6676, 0.6249, 0.8194], ["N", 0.0793, 0.0368, 0.4971], ["O", 0.9946, 0.7495, 0.5565], ["O", 0.4676, 0.5036, 0.7432], ["O", 0.4128, 0.5414, 0.6041]]}, "structure_after_r2scan": {"lattice_angstrom": [[11.361, 0.0, 0.0], [0.0, 11.361, 0.0], [0.0, 0.0, 31.556]], "sites_fractional": [["Ge", 0.989, 0.9963, 0.4519], ["Ge", 0.2705, 0.2654, 0.4474], ["Ge", 0.9878, 0.4957, 0.4532], ["Ge", 0.259, 0.8011, 0.4613], ["Ge", 0.4684, 0.9671, 0.4452], ["Ge", 0.7755, 0.2802, 0.4485], ["Ge", 0.503, 0.4802, 0.4558], ["Ge", 0.7957, 0.7767, 0.46], ["Ge", 0.1266, 0.3834, 0.4063], ["Ge", 0.3714, 0.1172, 0.4019], ["Ge", 0.1261, 0.8821, 0.4045], ["Ge", 0.374, 0.6357, 0.4159], ["Ge", 0.6294, 0.3795, 0.4032], ["Ge", 0.8709, 0.1242, 0.4054], ["Ge", 0.6315, 0.8617, 0.4093], ["Ge", 0.8799, 0.6348, 0.4066], ["Ge", 0.0016, 0.2516, 0.3621], ["Ge", 0.2453, 0.0004, 0.3578], ["Ge", 0.0052, 0.7524, 0.3606], ["Ge", 0.2571, 0.5079, 0.3635], ["Ge", 0.5004, 0.2497, 0.361], ["Ge", 0.7459, 0.9953, 0.3622], ["Ge", 0.501, 0.7441, 0.3633], ["Ge", 0.7548, 0.5074, 0.3609], ["Ge", 0.125, 0.125, 0.315], ["Ge", 0.375, 0.375, 0.315], ["Ge", 0.125, 0.625, 0.315], ["Ge", 0.375, 0.875, 0.315], ["Ge", 0.625, 0.125, 0.315], ["Ge", 0.875, 0.375, 0.315], ["Ge", 0.625, 0.625, 0.315], ["Ge", 0.875, 0.875, 0.315], ["Ge", 0.0, 0.0, 0.27], ["Ge", 0.25, 0.25, 0.27], ["Ge", 0.0, 0.5, 0.27], ["Ge", 0.25, 0.75, 0.27], ["Ge", 0.5, 0.0, 0.27], ["Ge", 0.75, 0.25, 0.27], ["Ge", 0.5, 0.5, 0.27], ["Ge", 0.75, 0.75, 0.27], ["Ge", 0.125, 0.375, 0.225], ["Ge", 0.375, 0.125, 0.225], ["Ge", 0.125, 0.875, 0.225], ["Ge", 0.375, 0.625, 0.225], ["Ge", 0.625, 0.375, 0.225], ["Ge", 0.875, 0.125, 0.225], ["Ge", 0.625, 0.875, 0.225], ["Ge", 0.875, 0.625, 0.225], ["Ge", 0.0, 0.25, 0.18], ["Ge", 0.25, 0.0, 0.18], ["Ge", 0.0, 0.75, 0.18], ["Ge", 0.25, 0.5, 0.18], ["Ge", 0.5, 0.25, 0.18], ["Ge", 0.75, 0.0, 0.18], ["Ge", 0.5, 0.75, 0.18], ["Ge", 0.75, 0.5, 0.18], ["Ge", 0.125, 0.125, 0.135], ["Ge", 0.375, 0.375, 0.135], ["Ge", 0.125, 0.625, 0.135], ["Ge", 0.375, 0.875, 0.135], ["Ge", 0.625, 0.125, 0.135], ["Ge", 0.875, 0.375, 0.135], ["Ge", 0.625, 0.625, 0.135], ["Ge", 0.875, 0.875, 0.135], ["Ge", 0.9978, 0.0053, 0.0919], ["Ge", 0.251, 0.2453, 0.0905], ["Ge", 0.0007, 0.5041, 0.0885], ["Ge", 0.242, 0.7583, 0.0892], ["Ge", 0.5022, 0.9928, 0.0849], ["Ge", 0.7493, 0.248, 0.0895], ["Ge", 0.501, 0.5046, 0.0893], ["Ge", 0.7505, 0.7436, 0.0886], ["Ge", 0.1258, 0.3714, 0.0467], ["Ge", 0.3667, 0.1192, 0.0431], ["Ge", 0.1093, 0.8798, 0.0454], ["Ge", 0.3586, 0.6217, 0.0465], ["Ge", 0.6216, 0.3719, 0.0461], ["Ge", 0.8758, 0.1216, 0.044], ["Ge", 0.6321, 0.853, 0.0353], ["Ge", 0.8718, 0.6228, 0.0409], ["Ge", 0.9754, 0.278, 0.0004], ["Ge", 0.2446, 0.986, 0.9994], ["Ge", 0.9568, 0.7914, 0.9997], ["Ge", 0.2658, 0.476, 0.9992], ["Ge", 0.4745, 0.2686, 0.003], ["Ge", 0.7985, 0.9549, 0.0022], ["Ge", 0.6061, 0.7029, 0.9624], ["Ge", 0.7575, 0.4749, 0.9992], ["Zr", 0.8709, 0.4857, 0.7435], ["O", 0.3546, 0.4473, 0.88], ["O", 0.3803, 0.3731, 0.4609], ["Al", 0.1057, 0.016, 0.6047], ["O", 0.5657, 0.1537, 0.6295], ["O", 0.6056, 0.9389, 0.8752], ["O", 0.2616, 0.5274, 0.5237], ["Al", 0.122, 0.1609, 0.5252], ["Zr", 0.7793, 0.4703, 0.6343], ["O", 0.1377, 0.2194, 0.7854], ["N", 0.0132, 0.5278, 0.5106], ["Zr", 0.493, 0.3637, 0.6305], ["O", 0.8554, 0.3582, 0.8822], ["Zr", 0.9557, 0.2065, 0.6777], ["O", 0.7308, 0.6171, 0.7668], ["Al", 0.3524, 0.793, 0.9415], ["O", 0.8527, 0.366, 0.8029], ["Zr", 0.09, 0.6315, 0.9151], ["Al", 0.1141, 0.4404, 0.6981], ["O", 0.0212, 0.2616, 0.5424], ["Al", 0.3531, 0.2113, 0.8423], ["Al", 0.3227, 0.5522, 0.7241], ["O", 0.7727, 0.5509, 0.8567], ["Al", 0.2174, 0.169, 0.6749], ["Al", 0.8553, 0.9669, 0.721], ["Zr", 0.3672, 0.4016, 0.5313], ["O", 0.588, 0.7774, 0.7433], ["Zr", 0.3964, 0.4843, 0.812], ["O", 0.9885, 0.5405, 0.7973], ["O", 0.2136, 0.4483, 0.8198], ["O", 0.3392, 0.1277, 0.6441], ["N", 0.6688, 0.5469, 0.9554], ["O", 0.9645, 0.772, 0.6444], ["Al", 0.3573, 0.8834, 0.6228], ["O", 0.3111, 0.0803, 0.8116], ["O", 0.1679, 0.6405, 0.592], ["Zr", 0.6136, 0.5952, 0.7126], ["N", 0.131, 0.9578, 0.8539], ["Al", 0.7198, 0.8441, 0.8701], ["O", 0.187, 0.5425, 0.958], ["O", 0.6009, 0.4372, 0.8143], ["Al", 0.6273, 0.0593, 0.7733], ["Al", 0.0795, 0.7651, 0.6043], ["O", 0.98, 0.1117, 0.8256], ["O", 0.5516, 0.7608, 0.563], ["O", 0.7887, 0.1425, 0.5762], ["O", 0.2305, 0.7507, 0.9113], ["Al", 0.61, 0.1241, 0.5076], ["Al", 0.4842, 0.817, 0.6986], ["O", 0.6989, 0.2525, 0.4996], ["Zr", 0.3778, 0.1289, 0.5782], ["O", 0.5854, 0.3606, 0.8978], ["Al", 0.597, 0.9022, 0.5693], ["N", 0.9707, 0.9532, 0.58], ["Zr", 0.4082, 0.7551, 0.7814], ["O", 0.245, 0.2446, 0.5034], ["O", 0.4189, 0.6761, 0.7124], ["O", 0.2, 0.0972, 0.57], ["Al", 0.2041, 0.8192, 0.8607], ["O", 0.6678, 0.9933, 0.5305], ["O", 0.0127, 0.7656, 0.9492], ["Al", 0.2887, 0.6014, 0.6243], ["Zr", 0.4743, 0.4814, 0.9271], ["N", 0.9281, 0.1087, 0.7312], ["O", 0.4859, 0.1763, 0.5333], ["O", 0.7388, 0.9588, 0.7598], ["Al", 0.0295, 0.874, 0.5228], ["N", 0.3925, 0.3938, 0.9762], ["Zr", 0.8577, 0.608, 0.552], ["Al", 0.8124, 0.0681, 0.9083], ["Al", 0.8733, 0.8952, 0.626], ["O", 0.9131, 0.5647, 0.9291], ["O", 0.7149, 0.6, 0.5926], ["O", 0.6934, 0.4098, 0.731], ["O", 0.4457, 0.959, 0.5828], ["O", 0.5822, 0.5034, 0.6571], ["O", 0.364, 0.3068, 0.5875], ["O", 0.0209, 0.5759, 0.709], ["O", 0.754, 0.0146, 0.9543], ["N", 0.9699, 0.3462, 0.7222], ["O", 0.3746, 0.8927, 0.7404], ["Al", 0.9263, 0.4648, 0.8437], ["O", 0.1927, 0.8836, 0.6141], ["Al", 0.1952, 0.3857, 0.8703], ["O", 0.9227, 0.5184, 0.6055], ["N", 0.4591, 0.666, 0.9437], ["O", 0.9693, 0.0924, 0.9091], ["O", 0.5713, 0.082, 0.4575], ["O", 0.094, 0.0877, 0.6539], ["O", 0.7438, 0.893, 0.5941], ["Al", 0.1527, 0.105, 0.8282], ["O", 0.7096, 0.7393, 0.9133], ["O", 0.3241, 0.8525, 0.9918], ["O", 0.8452, 0.9906, 0.6667], ["Al", 0.7735, 0.5948, 0.9115], ["N", 0.9039, 0.3596, 0.4639], ["O", 0.866, 0.8031, 0.7279], ["O", 0.3737, 0.7324, 0.6276], ["O", 0.8063, 0.4363, 0.5371], ["N", 0.3959, 0.3007, 0.7948], ["O", 0.242, 0.5407, 0.673], ["O", 0.1324, 0.2993, 0.67], ["O", 0.6619, 0.2041, 0.792], ["Zr", 0.9606, 0.2254, 0.7766], ["O", 0.8407, 0.9413, 0.8734], ["Al", 0.4772, 0.1117, 0.6744], ["O", 0.7687, 0.6868, 0.504], ["O", 0.289, 0.1486, 0.7262], ["Zr", 0.7098, 0.3218, 0.8454], ["Al", 0.9441, 0.375, 0.5218], ["Al", 0.9199, 0.6875, 0.6905], ["Al", 0.8132, 0.0031, 0.5591], ["Al", 0.3881, 0.0382, 0.7612], ["N", 0.2045, 0.2203, 0.8725], ["O", 0.3424, 0.8312, 0.8337], ["Al", 0.7341, 0.7928, 0.766], ["N", 0.0582, 0.4608, 0.8835], ["O", 0.1858, 0.0682, 0.9578], ["N", 0.5363, 0.4599, 0.5118], ["N", 0.9003, 0.8843, 0.4813], ["O", 0.591, 0.7363, 0.664], ["Zr", 0.5469, 0.6521, 0.6097], ["O", 0.1191, 0.6881, 0.8485], ["Al", 0.9827, 0.9954, 0.8633], ["O", 0.5101, 0.9883, 0.7972], ["N", 0.1621, 0.7703, 0.5046], ["N", 0.2829, 0.6232, 0.778], ["O", 0.4817, 0.2857, 0.6891], ["Al", 0.6626, 0.3801, 0.536], ["O", 0.3907, 0.9196, 0.9149], ["N", 0.7968, 0.5805, 0.6876], ["O", 0.5255, 0.1024, 0.7303], ["O", 0.4493, 0.9412, 0.6657], ["O", 0.7184, 0.7657, 0.8222], ["Al", 0.1395, 0.6229, 0.5325], ["O", 0.5464, 0.1895, 0.9634], ["O", 0.0516, 0.2813, 0.9486], ["Al", 0.5725, 0.2062, 0.9107], ["O", 0.2326, 0.414, 0.7351], ["Al", 0.1403, 0.583, 0.8069], ["O", 0.509, 0.6371, 0.8187], ["Al", 0.9498, 0.4012, 0.925], ["Al", 0.1147, 0.1557, 0.9202], ["Zr", 0.4461, 0.9728, 0.8614], ["O", 0.8085, 0.28, 0.6492], ["Al", 0.2626, 0.2791, 0.7602], ["O", 0.4637, 0.156, 0.8751], ["Al", 0.705, 0.2136, 0.6125], ["N", 0.8658, 0.3736, 0.977], ["Zr", 0.5548, 0.3182, 0.7496], ["N", 0.639, 0.3536, 0.5931], ["O", 0.7099, 0.1697, 0.887], ["Al", 0.6644, 0.6013, 0.818], ["N", 0.0768, 0.0273, 0.4977], ["O", 0.996, 0.7353, 0.5562], ["O", 0.4672, 0.4836, 0.7439], ["O", 0.4098, 0.5199, 0.6015]]}, "definitions": "The barrier for holes is the channel's valence edge less the insulator's, and that for electrons is the insulator's conduction edge less the channel's. By our own rule, the glass's valence edge passes over one filled level for every 20 anions, which in oxides usually puts it 0.2 to 0.7 eV under the highest, and with nitrogen can put it further. Its conduction edge passes over up to as many empty levels that are spread over fewer than ten atoms.", "run_times": ["r²SCAN and HSE06 on the channel's crystal in our DFT code (8 atoms): 44 s on 16 vCPUs (Intel Xeon).", "melt, quench and vibrations of the glass with PET-MAD, 6 runs (115 atoms): 2,243 to 3,361 s each on 4 vCPUs (AMD EPYC).", "r²SCAN relaxation of the glass in our DFT code, 6 runs (115 atoms): 124 to 427 s each on 16 vCPUs (AMD EPYC).", "levels of the glass in our DFT code, once with HSE06 and twice with dielectric-dependent PBE0, 6 runs (115 atoms): 169 to 324 s each on 16 vCPUs (AMD EPYC, Intel Xeon).", "melt and quench of the insulator on the channel with PET-MAD, 10 runs (245 atoms): 569 to 1,751 s each on 16 vCPUs (AMD EPYC, Intel Xeon).", "r²SCAN relaxation of the stack in our DFT code, 10 runs (245 atoms): 228 to 1,145 s each on 16 vCPUs (AMD EPYC, Intel Xeon)."]}